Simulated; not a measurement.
{"formula": "Zn3GeTe2F6", "space_group": "C2", "property": "infrared spectrum", "method": {"name": "r²SCAN, from the harmonic vibrations at Γ and the Born charges", "program": "dft", "known_error": "In our tests of r²SCAN on 200 measured infrared and Raman lines of 41 crystals, half of the frequencies were within 1.6% and nine in ten within 7%, soft ones worst, but no intensity was compared with a measurement."}, "notes": ["By symmetry, the optical modes are 16A + 17B, seen in both Raman and infrared spectra.", "Only a few kinds of bond are examined in naming a mode's motion, so it may also stretch others.", "The lines are at their harmonic, transverse frequencies. Stability away from Γ wasn't calculated. Intensities are areas, averaged over directions and for a mole of the formula as it's written. A relative one has the largest as 100. Brackets give the direction of the field that is absorbed. Only the main shares of the kinetic energy are given.", "The values leave out spin–orbit coupling.", "The remaining notes are on the crystal's structure and ground state.", "The gap of a halide in r²SCAN is typically 25 to 35% too narrow, by our tests.", "With spin–orbit coupling a gap in r²SCAN is usually too narrow, so it needn't be nearer the real one than the gap without."], "structure": {"cell": {"a": 12.852, "b": 7.032, "c": 4.533, "beta": 94.61}, "sites": [["Zn", "2a", 0, 0, 0], ["Zn", "4c", 0.2107, 0.3165, 0.7408], ["Ge", "2b", 0, 0.6191, 0.5], ["Te", "4c", 0.1774, 0.1258, 0.2256], ["F", "4c", 0.0609, 0.8078, 0.7347], ["F", "4c", 0.0611, 0.4366, 0.7352], ["F", "4c", 0.1108, 0.6253, 0.2918]], "relaxed_in": "r²SCAN", "starting_structure": "a calculated one from the Alexandria database"}, "values": {"infrared_active_lines": 33, "strongest_line_cm-1": 565, "its_intensity_km_per_mol": 649, "total_intensity_km_per_mol": 3364, "highest_polar_longitudinal_frequency_cm-1": 663, "lines": [{"frequency_cm-1": 52, "symmetry": "A (∥ b)", "relative_intensity": 0, "raman_active": true, "kinetic_energy": "Te 52%, Zn 48%"}, {"frequency_cm-1": 61, "symmetry": "B (⊥ b)", "relative_intensity": 3, "raman_active": true, "kinetic_energy": "Zn 38%, F 26%, Te 20%"}, {"frequency_cm-1": 78, "symmetry": "A (∥ b)", "relative_intensity": 4, "raman_active": true, "kinetic_energy": "Zn 76%, F 18%"}, {"frequency_cm-1": 82, "symmetry": "B (⊥ b)", "relative_intensity": 0, "raman_active": true, "kinetic_energy": "Zn 62%, F 19%, Te 17%"}, {"frequency_cm-1": 85, "symmetry": "A (∥ b)", "relative_intensity": 7, "raman_active": true, "kinetic_energy": "Zn 30%, F 29%, Te 25%"}, {"frequency_cm-1": 87, "symmetry": "B (⊥ b)", "relative_intensity": 8, "raman_active": true, "kinetic_energy": "F 50%, Zn 27%"}, {"frequency_cm-1": 104, "symmetry": "B (⊥ b)", "relative_intensity": 2, "raman_active": true, "kinetic_energy": "F 89%", "motion": "turns GeF₆ groups"}, {"frequency_cm-1": 105, "symmetry": "A (∥ b)", "relative_intensity": 1, "raman_active": true, "kinetic_energy": "Zn 48%, F 33%, Te 16%"}, {"frequency_cm-1": 131, "symmetry": "B (⊥ b)", "relative_intensity": 0, "raman_active": true, "kinetic_energy": "Te 83%"}, {"frequency_cm-1": 141, "symmetry": "A (∥ b)", "relative_intensity": 0, "raman_active": true, "kinetic_energy": "Te 65%, F 20%"}, {"frequency_cm-1": 153, "symmetry": "B (⊥ b)", "relative_intensity": 25, "raman_active": true, "kinetic_energy": "F 49%, Zn 33%"}, {"frequency_cm-1": 163, "symmetry": "B (⊥ b)", "relative_intensity": 1, "raman_active": true, "kinetic_energy": "F 50%, Zn 37%"}, {"frequency_cm-1": 169, "symmetry": "A (∥ b)", "relative_intensity": 0, "raman_active": true, "kinetic_energy": "Te 51%, Zn 45%"}, {"frequency_cm-1": 172, "symmetry": "B (⊥ b)", "relative_intensity": 40, "raman_active": true, "kinetic_energy": "Zn 57%, Te 34%"}, {"frequency_cm-1": 182, "symmetry": "A (∥ b)", "relative_intensity": 36, "raman_active": true, "kinetic_energy": "F 55%, Zn 36%"}, {"frequency_cm-1": 202, "symmetry": "B (⊥ b)", "relative_intensity": 7, "raman_active": true, "kinetic_energy": "Zn 79%, Te 20%"}, {"frequency_cm-1": 204, "symmetry": "A (∥ b)", "relative_intensity": 8, "raman_active": true, "kinetic_energy": "Zn 56%, Te 36%"}, {"frequency_cm-1": 217, "symmetry": "B (⊥ b)", "relative_intensity": 8, "raman_active": true, "kinetic_energy": "F 66%, Zn 24%", "motion": "bends GeF₆ groups"}, {"frequency_cm-1": 224, "symmetry": "A (∥ b)", "relative_intensity": 2, "raman_active": true, "kinetic_energy": "F 97%", "motion": "bends GeF₆ groups"}, {"frequency_cm-1": 229, "symmetry": "B (⊥ b)", "relative_intensity": 4, "raman_active": true, "kinetic_energy": "Zn 51%, F 31%, Te 17%"}, {"frequency_cm-1": 281, "symmetry": "A (∥ b)", "relative_intensity": 1, "raman_active": true, "kinetic_energy": "F 95%", "motion": "bends GeF₆ groups"}, {"frequency_cm-1": 299, "symmetry": "B (⊥ b)", "relative_intensity": 20, "raman_active": true, "kinetic_energy": "F 69%, Ge 29%", "motion": "bends GeF₆ groups"}, {"frequency_cm-1": 314, "symmetry": "A (∥ b)", "relative_intensity": 1, "raman_active": true, "kinetic_energy": "F 94%", "motion": "bends GeF₆ groups"}, {"frequency_cm-1": 324, "symmetry": "A (∥ b)", "relative_intensity": 29, "raman_active": true, "kinetic_energy": "F 74%, Ge 25%", "motion": "bends GeF₆ groups"}, {"frequency_cm-1": 339, "symmetry": "B (⊥ b)", "relative_intensity": 28, "raman_active": true, "kinetic_energy": "F 84%, Ge 16%", "motion": "bends GeF₆ groups"}, {"frequency_cm-1": 369, "symmetry": "A (∥ b)", "relative_intensity": 2, "raman_active": true, "kinetic_energy": "F 79%, Ge 16%", "motion": "bends GeF₆ groups"}, {"frequency_cm-1": 372, "symmetry": "B (⊥ b)", "relative_intensity": 27, "raman_active": true, "kinetic_energy": "F 74%, Ge 20%", "motion": "bends GeF₆ groups"}, {"frequency_cm-1": 456, "symmetry": "B (⊥ b)", "relative_intensity": 12, "raman_active": true, "kinetic_energy": "F 99%", "motion": "stretches Ge–F antisymmetrically"}, {"frequency_cm-1": 479, "symmetry": "A (∥ b)", "relative_intensity": 2, "raman_active": true, "kinetic_energy": "F 100%", "motion": "stretches Ge–F antisymmetrically"}, {"frequency_cm-1": 549, "symmetry": "B (⊥ b)", "relative_intensity": 72, "raman_active": true, "kinetic_energy": "F 79%, Ge 21%", "motion": "stretches Ge–F antisymmetrically"}, {"frequency_cm-1": 565, "symmetry": "A (∥ b)", "relative_intensity": 100, "raman_active": true, "kinetic_energy": "F 77%, Ge 23%", "motion": "stretches Ge–F antisymmetrically"}, {"frequency_cm-1": 625, "symmetry": "A (∥ b)", "relative_intensity": 0, "raman_active": true, "kinetic_energy": "F 99%", "motion": "stretches Ge–F symmetrically"}, {"frequency_cm-1": 640, "symmetry": "B (⊥ b)", "relative_intensity": 65, "raman_active": true, "kinetic_energy": "F 70%, Ge 30%", "motion": "stretches Ge–F antisymmetrically"}]}, "ground_state": {"method": "r²SCAN", "program": "dft", "energy_above_hull_meV_per_atom": 44, "magnetic_order": "none"}, "notes_on_the_results": {"notes": ["The Born charges, as means over directions and each element's atoms, are 2.02 for Zn, 4.31 for Ge, −1.16 for Te and −1.35 for F. A line's dipole needn't follow from the mean Born charges, since their principal values run from 1.32 to 2.76 for Zn, from −1.84 to −0.61 for Te and from −2.24 to −0.78 for F."]}, "run_times": {"this_property": ["r²SCAN DFPT Γ-point phonons, permittivity and Born charges with their ground state (12 atoms, 75 k-points, further k-points of its own for the field's response): 2.2 min on 16 vCPUs (Intel Xeon)."]}}